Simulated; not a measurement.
{"formula": "Cd3VCl8", "space_group": "R-3m", "property": "relaxed structure and formation energy", "method": {"name": "r²SCAN+U+rVV10 (U = 1 eV on V)", "program": "dft", "known_error": "On oxides and halides with a U in our tests, it missed measured formation enthalpies by 0.03 eV per atom and volumes by 2% on average. Its competing phases and elements may have used any of our builds. Put on one zero, their energies agreed within 0.13 meV per atom in nine of ten, but about one magnetic run in fifty ended in another state."}, "notes": ["A learned potential took the relaxation's first steps, and DFT finished it. No distortion of lower symmetry was looked for, except any that an order of spins or orbitals brings, so the crystal may be unstable against one.", "The hull is built from a list of measured and predicted phases of these elements, in the same method. Most of those were relaxed by a learned potential and then loosely by DFT, which in a few left the potential's cell as it was.", "The energies of the metals with a U, and of O₂, F₂ and Cl₂, each have a shift that is fitted to measured formation enthalpies.", "A label such as Cl1 counts that element's sites, in the structure's order.", "The formation energy is relative to hcp Cd, V's fitted energy and Cl₂'s fitted energy.", "Our list of phases has no other structure of this formula, so none was compared.", "Its gap is called direct or indirect in the zone of the magnetic cell, which is twice as large as the crystal's primitive cell and folds its bands.", "In our tests on five chlorides and bromides, the gap in r²SCAN with a U was up to 1.5 eV too narrow.", "r²SCAN+U+rVV10 can choose the wrong magnetic order, or give one to a crystal that really has none."], "structure": {"cell": {"a": 7.573, "c": 17.41}, "sites": [["Cd", "9d", 0.5, 0, 0.5], ["V", "3b", 0, 0, 0.5], ["Cl", "6c", 0, 0, 0.2494], ["Cl", "18h", 0.1592, 0.8408, 0.5806]], "relaxed_in": "r²SCAN+U+rVV10 (U = 1 eV on V)", "before_relaxation": {"source": "a calculated one from the Alexandria database", "space_group": "R-3m", "cell": {"a": 7.71, "c": 18.996}, "sites": [["Cd", "9d", 0.5, 0, 0.5], ["V", "3b", 0, 0, 0.5], ["Cl", "6c", 0, 0, 0.2432], ["Cl", "18h", 0.1556, 0.8444, 0.5728]]}}, "values": {"formation_energy_eV_per_atom": -1.417, "energy_above_hull_meV_per_atom": 5, "band_gap_eV": 2.38, "gap_is_direct": false, "least_direct_gap_eV": 2.44, "density_g_per_cm3": 3.87, "volume_Å3_per_atom": 24.02, "magnetic_order": "antiferromagnetic", "kind_of_order_is_decided_in_this_method": true, "net_moment_μB_per_formula_unit": 0.0, "dimensions_of_bonding": 2, "is_polar": false, "nearest_neighbours_Å": {"V–Cl": 2.52, "Cd–Cl": 2.62}, "neighbours": {"Cd": "6 Cl (2 at 2.62 and 4 at 2.64 Å) [CdCl₆ octahedron, angles 83 to 97°]", "V": "6 Cl at 2.52 Å [VCl₆ octahedron]", "Cl1": "3 Cd at 2.62 Å", "Cl2": "1 V at 2.52 Å and 2 Cd at 2.64 Å"}, "shortest_distances_of_other_pairs_Å": {"Cd–Cd": 3.79, "Cd–V": 3.79}, "lowest_mixture_of_other_formulas": [{"formula": "CdCl2", "space_group": "R-3m", "share_of_atoms": 0.75, "formation_energy_eV_per_atom": -1.354, "structure_is_from": "the Materials Project"}, {"formula": "VCl2", "space_group": "P-3m1", "share_of_atoms": 0.25, "formation_energy_eV_per_atom": -1.623, "structure_is_from": "the Materials Project"}], "energy_above_that_mixture_meV_per_atom": 5}, "notes_on_the_results": {"notes": ["Through its 6 Cl, Cd shares edges with 4 Cd and 2 V. Through its 6 Cl, V shares edges with 6 Cd.", "The strongest bonds, judged by their lengths, form layers, and the shortest contact between those is Cl–Cl at 3.62 Å.", "The spins lie 7.3 Å or more apart and hardly couple, so they would be paramagnetic at all but the lowest temperatures.", "Occupations of the d shells' natural orbitals, out of 1 for each spin, with U = 1 eV on V: V, majority 0.99 × 3, 0.16 × 2 and minority 0.13 × 2, 0.03 × 3."]}, "run_times": {"relaxation_and_ground_state": ["The learned potential PET-OMat, first guess at the structure, which DFT may not use (12 atoms): 7 s on 4 vCPUs (AMD EPYC).", "r²SCAN+U+rVV10 single point, 6 runs: from 7 s (12 atoms, 3×3×3 k-mesh, spin-polarised) to 26 s (24 atoms, 16 k-points, spin-polarised, light settings) on 4 vCPUs, summing to 78 s.", "r²SCAN+U+rVV10 single point, 5 runs (24 atoms, spin-polarised, light settings): from 9 s (16 k-points) to 26 s (32 k-points) on 16 vCPUs, summing to 64 s.", "r²SCAN+U+rVV10 relaxation, 6 runs (spin-polarised): from 8 s (12 atoms, 3×3×3 k-mesh, 7 steps) to 46 s (24 atoms, 108 k-points, 2 steps) on 16 vCPUs, summing to 1.8 min.", "r²SCAN+U+rVV10 single point with band energies, 2 runs (24 atoms, 108 k-points, spin-polarised): 40 s (bands at 54 k-points) and 41 s (bands at 20 k-points) on 16 vCPUs.", "Together these used 73 vCPU-minutes."]}}